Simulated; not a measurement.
{"formula": "FeCr2SeS3", "space_group": "Cm", "property": "dielectric response", "method": {"name": "r²SCAN+U (U = 1 eV on Cr and 2.5 eV on Fe) finite displacements for the vibrations and the Born charges, by forces and Berry phases, and HSE06 perturbation theory for the electronic permittivity, at 0 K, in its magnetic order", "program": "dft", "known_error": "In our tests of this method on magnetic insulators in which HSE06 gave a value, most of them with a U, the electronic permittivity was typically 5% from the measured one (12 crystals, whose mean errors reached 10%), and the static one typically 7% (15, many measured at room temperature, whose mean errors reached 21%)."}, "notes": ["Perturbation theory here doesn't take r²SCAN with spin, so the electronic permittivity is HSE06's, on the same structure.", "The indices and the reflectance, at normal incidence, hold well below the gap and above the vibrations, and the polarisability is by Clausius and Mossotti's relation. A single permittivity is a mean over directions, and the single index and the reflectance follow from the mean electronic permittivity. The principal indices are listed lowest first, and the birefringence is their spread.", "Tensors have x along a and y in the plane of a and b, and a Born tensor is that of the atom at its site's listed position, with a row for each direction of the field. An element's sites are numbered in the structure's order.", "The listed frequencies are harmonic, at Γ and transverse, with each degenerate set given once. Stability away from Γ wasn't calculated.", "The static permittivity is for a cell that keeps its shape, so it leaves out any part from a piezoelectric strain.", "The remaining notes are on the crystal's structure and ground state.", "r²SCAN's large moments can open a gap in a chalcogenide or pnictide of Fe, Co or Ni that is really a metal, as FeSe is, though a real gap may also be over twice as wide.", "r²SCAN can choose the wrong magnetic order, or give one to a crystal that really has none."], "caution": "Some of these results are doubtful; see the notes after them.", "structure": {"cell": {"a": 13.219, "b": 3.511, "c": 6.106, "beta": 119.39}, "sites": [["Fe", "2a", 0, 0, 0], ["Cr", "2a", 0.2519, 0, 0.2832], ["Cr", "2a", 0.7305, 0, 0.7312], ["Se", "2a", 0.365, 0, 0.0497], ["S", "2a", 0.1245, 0, 0.4559], ["S", "2a", 0.6291, 0, 0.9757], ["S", "2a", 0.8585, 0, 0.5576]], "relaxed_in": "r²SCAN", "starting_structure": "a calculated one from the Alexandria database"}, "values": {"static_permittivity": 13.6, "electronic_permittivity": 8.9, "ionic_permittivity": 4.67, "refractive_index": 2.98, "principal_refractive_indices": [2.828, 3.002, 3.115], "birefringence": 0.287, "reflectance_below_the_gap": 0.248, "electronic_polarisability_Å3_per_formula_unit": 22.1, "static_permittivity_tensor": [[13.2, 0, 0.5], [0, 15.5, 0], [0.5, 0, 12.0]], "electronic_permittivity_tensor": [[8.16, 0, -0.38], [0, 9.7, 0], [-0.38, 0, 8.85]], "born_charges_e": [{"site": "Fe", "mean": 2.41, "tensor": [[3.27, 0, 0.96], [0, 2.27, 0], [1.04, 0, 1.68]]}, {"site": "Cr1", "mean": 2.37, "tensor": [[1.74, 0, -0.69], [0, 2.99, 0], [-0.94, 0, 2.37]]}, {"site": "Cr2", "mean": 2.37, "tensor": [[1.69, 0, -0.62], [0, 2.93, 0], [-0.8, 0, 2.48]]}, {"site": "Se", "mean": -2.03, "tensor": [[-2.16, 0, 0.16], [0, -2.54, 0], [0.13, 0, -1.38]]}, {"site": "S1", "mean": -1.54, "tensor": [[-1.26, 0, -0.04], [0, -1.48, 0], [0.23, 0, -1.88]]}, {"site": "S2", "mean": -2.24, "tensor": [[-2.19, 0, 0.14], [0, -2.87, 0], [0.16, 0, -1.65]]}, {"site": "S3", "mean": -1.34, "tensor": [[-1.1, 0, 0.09], [0, -1.3, 0], [0.17, 0, -1.63]]}], "infrared_active_frequencies_cm-1": [111, 130, 147, 150, 182, 183, 191, 209, 223, 232, 273, 288, 310, 316, 316, 330, 350, 363], "permittivity_that_each_adds": [0.18, 0.25, 0.16, 0.22, 0.89, 0.12, 0.16, 0.1, 0.88, 0.1, 0.04, 0.24, 0.05, 0.48, 0.0, 0.54, 0.03, 0.23], "other_optical_frequencies_cm-1": [], "highest_polar_longitudinal_frequency_cm-1": 382}, "ground_state": {"method": "r²SCAN", "program": "dft", "energy_above_hull_meV_per_atom": 33, "magnetic_order": "ferrimagnetic", "kind_of_order_is_decided_in_this_method": false}, "notes_on_the_results": {"notes": ["Those differ slightly, which adds to the error of any difference between the runs, and can by itself fail a check.", "In r²SCAN the gap is under 0.3 eV, so the crystal was relaxed again in r²SCAN+U, with a U of 1 eV on Cr and 2.5 eV on Fe. These results are for that crystal, and the structure that is given is the one from which it began. The new cell is 3.5% larger, and its gap on the k-mesh is 0.92 eV.", "Of the 4.67 that the ions add to the mean permittivity, 0.89 comes from the vibration at 182 cm⁻¹ (kinetic energy 58% Fe, 30% S and 11% Cr), 0.88 from that at 223 cm⁻¹ (90% S) and 0.54 from that at 330 cm⁻¹ (62% S and 38% Cr). The lowest vibration that adds 0.1 or more is at 111 cm⁻¹ (76% Fe and 18% Cr), and adds 0.18. The polar vibrations' mean frequency, weighted by what each adds and taken over inverse squares, is 198 cm⁻¹.", "The lowest optical vibration's kinetic energy is 76% Fe and 18% Cr, and the highest one's 69% S and 29% Cr.", "Where the gap without exact exchange is narrow or closed, as it is here, HSE06's electronic permittivity can be far off.", "For comparison, the crystal was relaxed again and calculated wholly in PBEsol, with a U of 2.8 eV on Cr and 3.5 eV on Fe. Against the new cell's, its volume there is 3.2% smaller. Its gap on the k-mesh is then 0.37 eV. That gives a mean electronic permittivity of 12.63 and a static one of 17.0, with the lowest vibration at 115 cm⁻¹. That relaxation, and any run in PBEsol with phonons or Berry phases, count in this record's times, but not in its values.", "The remaining notes are on the crystal's structure and ground state.", "Another structure of this formula, one from the Materials Project in space group Imm2, lies 31 meV per atom below the crystal.", "The magnetic order is undecided, since the lowest states are too close to rank with confidence.", "The gap depends on the order: in r²SCAN and on the same k-points, another state, with opposed spins and no net moment, has a gap of 0.50 eV."]}, "run_times": {"this_property": ["r²SCAN+U single point (7 atoms, 80 k-points, spin-polarised): 32 s on 4 vCPUs (AMD EPYC).", "r²SCAN+U search for the lowest filling of the orbitals, 2 runs (7 atoms, 30 k-points, spin-polarised, light settings): 12 s to 1.8 min each on 4 vCPUs.", "r²SCAN+U single point, 4 runs (7 atoms, spin-polarised): from 7 s (48 k-points, light settings) to 28 s (288 k-points) on 4 vCPUs, summing to 59 s.", "r²SCAN+U single point (7 atoms, 384 k-points, spin-polarised): 18 s on 16 vCPUs (Intel Xeon).", "r²SCAN+U relaxation (7 atoms, 160 k-points, spin-polarised, 6 steps): 30 s on 16 vCPUs (Intel Xeon).", "r²SCAN+U single point with band energies, 2 runs (7 atoms, 288 k-points, spin-polarised): 13 s (bands at 42 k-points) and 19 s (bands at 285 k-points) on 16 vCPUs (AMD EPYC).", "r²SCAN+U finite-difference Γ-point phonons with their ground state (7 atoms, 200 k-points, spin-polarised): 2.7 min on 16 vCPUs (AMD EPYC).", "r²SCAN+U single point with Berry-phase polarisation, 29 runs (7 atoms, 726 k-points, spin-polarised): 20 s to 3.4 min each on 16 vCPUs, summing to 27 min.", "HSE06 single point (7 atoms, 60 k-points, spin-polarised): 38 min on 16 vCPUs (AMD EPYC).", "HSE06 DFPT permittivity and Born charges with their ground state (7 atoms, 60 k-points, further k-points of its own for the field's response, spin-polarised): 9.2 min on 16 vCPUs (AMD EPYC).", "PBEsol+U single point, 14 runs (7 atoms, spin-polarised): from 5 s (48 k-points, light settings) to 28 s (384 k-points) on 4 vCPUs, summing to 3.0 min.", "PBEsol+U search for the lowest filling of the orbitals, 2 runs (7 atoms, 30 k-points, spin-polarised, light settings): 7 to 43 s each on 4 vCPUs (AMD EPYC).", "PBEsol+U relaxation (7 atoms, 135 k-points, spin-polarised, 6 steps): 23 s on 4 vCPUs (AMD EPYC).", "PBEsol+U single point with band energies (7 atoms, 324 k-points, bands at 279 k-points, spin-polarised): 11 s on 16 vCPUs (AMD EPYC).", "PBEsol+U single point with band energies (7 atoms, 324 k-points, bands at 76 k-points, spin-polarised): 29 s on 4 vCPUs (AMD EPYC).", "PBEsol+U DFPT Γ-point phonons, permittivity and Born charges with their ground state (7 atoms, 200 k-points, 480-point k-mesh for the field's response in a reduced basis, 2,800-point k-mesh for the sum of the electric susceptibility, spin-polarised): 6.5 min on 16 vCPUs (AMD EPYC).", "Together these used 23 vCPU-hours."]}}